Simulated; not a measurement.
{"formula": "Mg5Pt6Zn", "space_group": "Immm", "property": "Bader charges", "method": {"name": "r²SCAN, with Bader's analysis of the density", "program": "our DFT code", "known_error": "In our tests on over 100 crystals, our DFT code's and VASP's mean charges of an element differed by 0.01 e in the median, and by about 0.3 e at most, in perchlorates, where our DFT code's match a calculation with all the electrons."}, "notes": ["Sites are numbered by element in the order of the structure's list, and are given only where an element's atoms differ by 0.05 e or more.", "A Bader charge is not an oxidation state: in a salt it's usually smaller, and in an alloy it also counts how the atoms share the space.", "Our own script averages the atoms' charges, and gives any maximum of the density on a bond between two like atoms of a non-metal or metalloid to those atoms.", "Electrons between the atoms, as in an electride, count as an atom's unless the density has a maximum there.", "The values leave out spin–orbit coupling."], "caution": "The crystal's structure or ground state is in some doubt; see the notes after the results.", "structure": {"cell": {"a": 4.515, "b": 5.972, "c": 13.535}, "sites": [["Mg", "2a", 0, 0, 0], ["Mg", "4i", 0, 0, 0.3306], ["Mg", "4j", 0.5, 0, 0.1666], ["Pt", "4h", 0, 0.2443, 0.5], ["Pt", "8l", 0, 0.2531, 0.1637], ["Zn", "2d", 0.5, 0, 0.5]], "relaxed_in": "r²SCAN", "starting_structure": "a calculated one from the Alexandria database"}, "values": {"mean_charges_e": {"Mg": 1.63, "Pt": -1.46, "Zn": 0.61}, "charges_of_unlike_sites_e": {"Pt1": -1.34, "Pt2": -1.52}, "mean_basin_volumes_Å3": {"Mg": 5.0, "Pt": 24.4, "Zn": 10.8}}, "ground_state": {"method": "r²SCAN", "program": "our DFT code", "energy_above_hull_meV_per_atom": 28, "magnetic_order": "none"}, "notes_on_the_results": {"notes": ["The remaining notes are on the crystal's structure and ground state.", "Another structure of this formula, one built by analogy with a form of Mg₅Pt₆Cd, in space group Cmmm, lies 27 meV per atom below the crystal."]}, "run_times": {"this_property": ["Our DFT code, r²SCAN single point with Bader charges (12 atoms, 480 k-points): 23 s on 4 vCPUs (AMD EPYC)."]}}